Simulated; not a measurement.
{"step": "cyclo[C(CH2CH3)CH2CH2CH2CH2]* → cyclo[C(CH2CH3)CH2CH2CH2CH]* + H*", "face": "Rh(111)", "about": "Part of a network of reactions for the thermal atomic layer deposition of Rh on itself. The slab was cut from the crystal at rev-vdW-DF2's lattice (a = 3.811 Å), and is 6.6 Å thick, with its lowest 50% of atoms held. In rev-vdW-DF2's tests of this slab with Cl, CO and an adatom, a finer k-mesh than the energies' moved an energy of adsorption by up to 0.01 eV (0.6%), a wider cell (where the site was the same) by 0.04 eV (2.1%), and more held layers by 0.06 eV (3.0%), where the percentages are of those energies' mean size. The clean slab has no moment in rev-vdW-DF2, but r²SCAN+rVV10 has a magnetic state that is 3 meV an atom lower, which isn't used.", "method": "Plane-wave PAW DFT in our DFT code. rev-vdW-DF2 made the structures and vibrations, from starts that learned potentials proposed, and r²SCAN+rVV10, optB88-vdW and RPBE are single points on those structures. optB88-vdW is close kin to rev-vdW-DF2, so their agreement shows little, and RPBE has no dispersion, so it binds large fragments too weakly. A star marks what is adsorbed. Each fragment is alone in its cell on a clean face, where a film that grows is crowded and rough. Energies are electronic, with no zero-point energy unless they say so. The slab is Rh64, with its lowest 32 atoms held, in a cell of 1.01 nm² by 25 Å, with a dipole correction. Its k-mesh is 2×2 shifted for structures and 3×3 shifted for energies, which are extrapolated from a Gaussian smearing of 0.2 eV. Each energy had a search for lower electronic states. rev-vdW-DF2's also tested for a magnet, and the other methods have spin only where it found one. Wavenumbers are with the slab held still, so by the reduced mass the stretch of a bond to one of its atoms is too low, by up to about half where that atom is much the lighter. Reactants and products are each at their lowest found, and apart, from runs that aren't among those timed here. Atoms count as bonded within 1.22 times the sum of their covalent radii plus 0.1 Å, and hollows of different stacking aren't told apart.", "search": "The learned potential PET-MAD began 18 scans and 40 guesses with the bonds half made, and refined the lowest, which it also tried at 24 other places. Another learned potential climbed from 32 copies of the lowest tops. DFT tried 3 of the lowest paths, and a lower one may exist. Moves between sites and conformers are taken to be faster than the step. One calculator jumped between all these structures, which is the likely cause of any warning on its trajectory's energy.", "known_errors": ["Against 15 barriers of small molecules on Ru, Rh, Ir and NiAl, derived from measurements (three are those of functionals that match molecular beams, one of them RPBE), the mean absolute error was 0.41 eV (46% of the mean size) in rev-vdW-DF2, 0.50 (55%) in r²SCAN+rVV10, 0.35 (39%) in optB88-vdW and 0.16 (18%) in RPBE. On average rev-vdW-DF2 put the 7 from the gas 0.56 eV (77%) too low, the 5 splittings on the surface 0.29 eV (31%) too low and the 3 recombinations 0.28 eV (22%) too high. In rev-vdW-DF2, 29 differences between them of over 0.2 eV (0.87 on average) were 58% off, and 86% had the right sign. So rev-vdW-DF2 missed our pass mark (0.2 eV and 25%, with differences under 50% off and 85% right in sign). RPBE met it. Trends between faces are barely tested. No measured case had a halogen, a precursor or a large ligand, or was on Mo or a silicide.", "A random 162 steps were searched again on PET-MAD alone, about three times as hard and from another seed. In rev-vdW-DF2 its top was over 0.1 eV lower (about 14% of a typical barrier) in 24, and that much higher in 11. Only 10 of the lower ones were converged saddles that lead to the products, and those were at most 0.5 eV lower.", "As a test of the program alone, VASP made r²SCAN+rVV10 single points on the same structures for 1099 steps of smaller fragments without spin. Its barriers differed from our DFT code's by a mean 0.004 eV (0.6% of their mean size), and by at most 0.03."], "outcome": "The top is a saddle that was converged on DFT's forces, with a negative curvature along its mode. DFT relaxations from its two sides gave the structures before and after it. Those could stop at 0.05 eV/Å, so either may be a shelf and no true minimum.", "top_above_the_reactants_eV": {"rev-vdW-DF2": 0.21, "r²SCAN+rVV10": 0.19, "optB88-vdW": 0.24, "RPBE": 0.22, "range": "0.05 eV, 23% of their mean size (0.05 eV without RPBE)"}, "reaction_energy_eV": {"rev-vdW-DF2": -0.52, "r²SCAN+rVV10": -0.66, "optB88-vdW": -0.42, "RPBE": -0.24, "range": "0.42 eV, 91% of their mean size (0.24 eV without RPBE)", "signs": "agree"}, "rates": {"about": "By transition-state theory, at kT/h over the highest in free energy of the top and the two sides, with no tunnelling, diffusion or count of equivalent paths. Where two fragments meet, a constant is per site, and is to be multiplied by both coverages. The adsorbate's atoms vibrate harmonically on a rigid slab, with imaginary modes and those under 50 cm⁻¹ raised to that, which understates the entropy of what is loosely bound.", "°C": [200, 300, 400], "forward": {"rev-vdW-DF2_zero_point_change_to_the_top_eV": -0.04, "rev-vdW-DF2_prefactor_over_the_top_at_300_°C_per_s": "2.9e+12", "log10_rate_constant_per_s": {"rev-vdW-DF2": [10.6, 11.0, 11.2], "r²SCAN+rVV10": [10.8, 11.1, 11.3], "optB88-vdW": [10.3, 10.7, 11.0], "RPBE": [10.5, 10.8, 11.1], "range": [0.5, 0.4, 0.3], "range_without_RPBE": [0.5, 0.4, 0.3]}}, "backward": {"rev-vdW-DF2_zero_point_change_to_the_top_eV": 0.09, "rev-vdW-DF2_prefactor_over_the_top_at_300_°C_per_s": "7.7e+12", "log10_rate_constant_per_s": {"rev-vdW-DF2": [4.2, 5.7, 6.8], "r²SCAN+rVV10": [2.8, 4.6, 5.8], "optB88-vdW": [4.9, 6.3, 7.3], "RPBE": [7.0, 8.0, 8.8], "range": [4.2, 3.4, 3.0], "range_without_RPBE": [2.1, 1.7, 1.5]}}}, "in_rev-vdW-DF2": {"apart": {"cyclo[C(CH2CH3)CH2CH2CH2CH2]*": "C to 1 Rh", "cyclo[C(CH2CH3)CH2CH2CH2CH]*": "C to 1 Rh (×2)", "H*": "H to 3 Rh"}, "along_the_path": {"before": {"eV_against_the_top_on_the_structures_mesh": -0.19, "parting_C18–H19_Å": 1.14, "bonded": "C to 1 Rh"}, "top": {"eV_against_the_top_on_the_structures_mesh": 0.0, "parting_C18–H19_Å": 1.18, "bonded": "C to 1 Rh (×2)"}, "after": {"eV_against_the_top_on_the_structures_mesh": -0.38, "parting_C18–H19_Å": 2.17, "bonded": "H to 1 Rh; C to 1 Rh (×2); H to 3 Rh"}}, "at_the_top": {"bonds_to_the_slab_Å": {"C8–Rh(s)": [2.12], "C18–Rh(s)": [2.51]}, "own_bonds_Å": {"C1–C5": 1.54, "C5–C8": 1.52, "C8–C9": 1.53, "C9–C12": 1.53, "C12–C15": 1.53, "C8–C18": 1.51, "C15–C18": 1.54, "C18–H19": 1.18}, "bader_charge_e": 0.05, "bader_charges_e": {"C1": 0.03, "C5": 0.04, "C8": -0.07, "C9": 0.02, "C12": 0.03, "C15": 0.05, "C18": -0.04}, "work_function_eV": {"clean": 5.43, "with_it": 4.2}, "d_band_centre_of_the_bonded_atoms_when_clean_eV": -1.77, "largest_move_of_a_slab_atom_Å": 0.34, "wavenumbers_cm-1": "100i 40 61 65 112 138 167 198 220 262 308 351 491 538 591 674 775 794 818 843 895 910 924 962 986 1000 1012 1073 1091 1119 1148 1168 1188 1207 1247 1258 1276 1281 1293 1311 1348 1367 1390 1395 1428 1441 1448 1951 2678 2685 2770 2824 2916 2924 2941 2980 2994 2996 3006 3018", "structure_Å": "C1 0.00 0.00 4.29; H2 -0.23 1.06 4.48; H3 0.96 -0.23 4.77; H4 -0.78 -0.61 4.76; C5 0.05 -0.25 2.77; H6 0.86 0.38 2.34; H7 -0.90 0.13 2.33; C8 0.24 -1.70 2.37; C9 1.51 -2.37 2.87; H10 2.39 -2.26 2.19; H11 1.84 -1.90 3.82; C12 1.14 -3.84 3.12; H13 1.24 -4.43 2.17; H14 1.79 -4.34 3.85; C15 -0.33 -3.78 3.52; H16 -0.86 -4.74 3.38; H17 -0.42 -3.50 4.59; C18 -0.91 -2.64 2.67; H19 -1.33 -3.14 1.69; H20 -1.80 -2.14 3.07; Rh(s) -0.19 -2.09 0.33"}}, "run_times": ["a search for a fragment's poses with the learned potential PET-MAD (84 atoms): 591 s on 16 vCPUs (Intel Xeon).", "a search for a step's saddles with the learned potential PET-MAD (84 atoms): 648 s on 16 vCPUs (Intel Xeon).", "rev-vdW-DF2 search for a saddle and its ends in our DFT code, with the learned potential PET-MAD choosing the steps (84 atoms): 812 s on 16 vCPUs (AMD EPYC).", "rev-vdW-DF2 relaxation of a slab in our DFT code (64 atoms): 27 s on 16 vCPUs (AMD EPYC).", "rev-vdW-DF2 single point on a slab in our DFT code, with a search for lower electronic states, 3 runs (64 to 84 atoms): 18 to 474 s each on 16 vCPUs (AMD EPYC, Intel Xeon).", "r²SCAN+rVV10 single point on a slab in our DFT code, with a search for lower electronic states, 2 runs (64 to 84 atoms): 101 to 158 s each on 16 vCPUs (AMD EPYC).", "optB88-vdW single point on a slab in our DFT code, with a search for lower electronic states, 2 runs (64 to 84 atoms): 40 to 72 s each on 16 vCPUs (AMD EPYC).", "RPBE single point on a slab in our DFT code, with a search for lower electronic states, 2 runs (64 to 84 atoms): 29 to 49 s each on 16 vCPUs (AMD EPYC).", "searches for saddles and their ends with a learned potential, and not DFT (84 atoms): 6 s on one shared H100.", "rev-vdW-DF2 force constants of an adsorbate by finite differences in our DFT code, 4 runs (84 atoms): 435 to 1,498 s each on 16 vCPUs (AMD EPYC, Intel Xeon)."]}